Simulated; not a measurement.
{"formula": "LaGeBO5", "space_group": "P3_1", "property": "spontaneous polarisation and its reversal", "method": {"name": "r²SCAN, by the Berry phase along a path from a relaxed non-polar structure, at 0 K", "program": "The DFT code, with our own scripts for that structure, the path, the branch and the barrier", "known_error": "In our tests on 22 ferroelectric phases, the polarisation at 0 K was typically 28% from the one measured at finite temperature and usually too high, by half or more in all five with barriers under 5 meV per atom. At worst it was 6.6 times the measured one in SrBi₂Ta₂O₉ and 3.5 times in Sn₂P₂S₆, or 1.9 and 2.3 times other published values, which we took up only after seeing those misses. No measurement tests the barrier or the field."}, "notes": ["The polarisation is the change from the reference, a non-polar structure halfway to the reversed crystal, on the one branch that the Berry phase follows over 6 points of a path from there to the crystal, which are interpolated and not relaxed. It is the charge that this route carries, and one that moves other atoms, or turns whole molecules, can give another size or the opposite sign.", "The reference was relaxed with its symmetry held, and is given with its own axes, origin and order of sites.", "The reference is the top of the path. Another route could be easier.", "The ideal field comes from the path's steepest slope of the energy against the polarisation, with the whole crystal turning over at once. Real crystals switch at far lower fields, by moving the walls between domains, if they don't break down first.", "The remaining notes are on the crystal's structure and ground state.", "The gap in r²SCAN is typically 20 to 30% too narrow, by our tests."], "structure": {"cell": {"a": 7.016, "c": 6.867}, "sites": [["La", "3a", 0.0017, 0.4119, 0], ["Ge", "3a", 0.4207, 0.0059, 0.167], ["B", "3a", 0.0143, 0.8991, 0.9736], ["O", "3a", 0.0137, 0.057, 0.1101], ["O", "3a", 0.1395, 0.6126, 0.6729], ["O", "3a", 0.1549, 0.3479, 0.3452], ["O", "3a", 0.3268, 0.142, 0.3256], ["O", "3a", 0.5478, 0.3897, 0.6564]], "relaxed_in": "r²SCAN", "starting_structure": "a measured one from the Crystallography Open Database"}, "values": {"spontaneous_polarisation_μC_per_cm2": 4.5, "switching_barrier_upper_bound_meV_per_atom": 3.9, "polar_well_depth_upper_bound_meV_per_atom": 3.9, "ideal_switching_field_upper_bound_MV_per_cm": 19.8, "its_components_along_the_axes_μC_per_cm2": {"c": 4.5}, "quanta_between_branches_μC_per_cm2": {"c": 37.6}, "shifts_along_the_polarisation_Å": {"La": 0.08, "Ge": 0.08, "B": -0.1, "O1": -0.31, "O2": 0.04, "O3": 0.05, "O4": 0.14, "O5": 0.08}, "reference_band_gap_eV": 4.67, "reference_energy_above_the_crystal_meV_per_atom": 3.9, "reference_structure": {"space_group": "P3_121", "cell": {"a": 6.957, "c": 6.951}, "sites": [["La", "3a", 0.4, 0, "1/3"], ["Ge", "3b", 0.4211, 0, "5/6"], ["B", "3a", 0.8906, 0, "1/3"], ["O", "3b", 0.9706, 0, "5/6"], ["O", "6c", 0.1432, 0.6124, 0.3447], ["O", "6c", 0.1552, 0.3433, 0.0164]]}}, "ground_state": {"method": "r²SCAN", "program": "dft", "energy_above_hull_meV_per_atom": 0, "magnetic_order": "none"}, "notes_on_the_results": {"notes": ["The shifts of the crystal's sites run from the reference to the crystal, and are measured from the mean of the O atoms. The largest shift in any direction is 0.48 Å, of O.", "The path has a gap at every point that was calculated."]}, "run_times": {"this_property": ["r²SCAN relaxation (24 atoms, 48 k-points, 10 steps): 64 s on 16 vCPUs (AMD EPYC).", "r²SCAN single point (24 atoms, 144 k-points): 19 s on 4 vCPUs (AMD EPYC).", "r²SCAN single point with band energies (24 atoms, 48 k-points, bands at 39 k-points): 27 s on 16 vCPUs (Intel Xeon).", "r²SCAN single point with band energies (24 atoms, 48 k-points, bands at 11 k-points): 18 s on 4 vCPUs (AMD EPYC).", "r²SCAN single point with Berry-phase polarisation, 6 runs (24 atoms, 4×4×4 k-mesh): 32 to 33 s each on 4 vCPUs (AMD EPYC), summing to 3.3 min.", "Together these used 40 vCPU-minutes."]}}